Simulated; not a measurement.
{"formula": "TiFe2Pt8", "space_group": "C2/m", "property": "magnetocrystalline anisotropy and orbital moments", "method": {"name": "r²SCAN with spin–orbit coupling, in the projected form, by second variation, summed by tetrahedra", "program": "dft", "known_error": "On 20 ferromagnetic metals in our tests, given their measured structures and orders, it had the measured easy direction for 16 and the anisotropy constant within a factor of two for 10, but another order can reverse its sign. r²SCAN has no unique form for spins that can tilt. On 60 random magnets with small cells, in the DFT code but with smearing, older PAW data and coarser k-meshes, the spin–orbit part in its multicollinear form, which we trust less, differed from the projected form's by a median of 21%, and had the other sign for 6. In the projected form, second variation came within 10% of self-consistent runs for 56 of the 58 of those that had both."}, "notes": ["The anisotropy field is 2K/M, the magnetic hardness is √(K/μ₀M²), and the bound on the energy product is for a coercivity as large as that field.", "With so heavy an element, second variation can be a third off a self-consistent result.", "The anisotropy is for 0 K, and includes the dipolar energy. We haven't tested the orbital moments against measurements.", "An element's sites are numbered as they come in the structure.", "The remaining notes are on the crystal's structure and ground state.", "r²SCAN puts the magnetic metals Cr, Fe and Co too low in energy beside many of their compounds, so one that has been made can seem unstable, most of all where that element is among its competing phases.", "r²SCAN can give a metal moments that are too large, or that the real one lacks, and can choose the wrong order."], "structure": {"cell": {"a": 13.936, "b": 3.928, "c": 6.225, "beta": 107}, "sites": [["Ti", "2a", 0, 0, 0], ["Fe", "4i", 0.2771, 0, 0.3547], ["Pt", "4i", 0.1015, 0, 0.4524], ["Pt", "4i", 0.1814, 0, 0.9183], ["Pt", "4i", 0.3611, 0, 0.8121], ["Pt", "4i", 0.4553, 0, 0.2732]], "relaxed_in": "r²SCAN", "starting_structure": "a calculated one from the Alexandria database"}, "values": {"anisotropy_constant_MJ_per_m3": 1.3, "anisotropy_energy_meV_per_magnetic_atom": 0.66, "easy_axis": "b", "hard_axis": "[−0.55 0 1]", "direction_is_clear_of_the_k_point_error": true, "anisotropy_field_T": 5.8, "magnetic_hardness_parameter": 2.28, "bound_on_the_energy_product_kJ_per_m3": 62, "spin_magnetisation_T": 0.56, "orbital_moments_μB": {"spins along b": {"Ti": -0.01, "Fe": 0.066, "Pt1": 0.061, "Pt2": 0.038, "Pt3": 0.033, "Pt4": 0.031}, "spins along [0.40 0 1]": {"Ti": 0.001, "Fe": 0.078, "Pt1": 0.059, "Pt2": 0.041, "Pt3": 0.029, "Pt4": 0.025}}}, "ground_state": {"method": "r²SCAN", "program": "dft", "energy_above_hull_meV_per_atom": 66, "magnetic_order": "ferromagnetic"}, "notes_on_the_results": {"notes": ["Spin–orbit coupling is added to the collinear state by second variation. In r²SCAN the spin moments within atomic spheres are Ti −0.22, Fe 3.42, Pt1 0.26, Pt2 0.21, Pt3 0.19, Pt4 0.13 μB.", "The easiest direction is b. Spins along [0.40 0 1] cost 0.66 meV per magnetic atom more, and along [−0.55 0 1], the hardest, 2.28. The barrier between the first two is K = 1.30 MJ/m³, to within about 0.28 from the k-points and how they are summed.", "In meV per magnetic atom, the energy along [0.40 0 1] less that along b is made of +0.90 from spin–orbit coupling in second variation with smearing, −0.28 from removing the smearing and +0.05 from the dipolar fields between the atoms (without a sample's shape). Half the change in each element's spin–orbit energy is Ti +0.01, Fe +0.12, Pt +0.85. That splits what two elements cause together equally between them, and would add up to the first part if second order were exact.", "Orbital moments are means over a site's atoms, projected on orthogonalised (Löwdin) atomic orbitals, in second variation, and positive where parallel to the atom's spin.", "The dipolar part is summed over the spin density of the run without spin–orbit coupling. It leaves out each atom's field on itself, taking an atom to be all the points that lie nearest to it.", "In its projected form, r²SCAN sees the spin density only along the direction that is being tested, so a tilt of the spins away from that direction has no exchange field.", "The finest k-mesh has 7,290 points. The directions' energies are summed on it by tetrahedra, which have no smearing but converge more slowly with the k-mesh. The density, the spin and orbital moments and the elements' shares have a Gaussian smearing of 0.1 eV. The PAW data and the cutoff, of 627 eV, are the defaults of the DFT code."]}, "run_times": {"this_property": ["r²SCAN single point (11 atoms, 270 k-points, spin-polarised): 2.8 min on 8 vCPUs (Intel Xeon).", "NumPy and SciPy, dipolar sum over the spin density: 10 s on 8 vCPUs (Intel Xeon).", "r²SCAN single point with force-theorem magnetic anisotropy, continued from the converged state, 2 runs (11 atoms, 270 k-points, spin-polarised): 12 min (2,160-point k-mesh for the non-self-consistent bands) and 18 min (7,290-point k-mesh for the non-self-consistent bands) on 8 vCPUs (Intel Xeon).", "Together these used 4.4 vCPU-hours."]}}